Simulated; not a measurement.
{"formula": "Hf3Pt4Si4", "space_group": "Immm", "property": "Bader charges", "method": {"name": "r²SCAN, with Bader's analysis of the density", "program": "our DFT code", "known_error": "In our tests on over 100 crystals, our DFT code's and VASP's mean charges of an element differed by 0.01 e in the median, and by about 0.3 e at most, in perchlorates, where our DFT code's match a calculation with all the electrons."}, "notes": ["Sites are numbered by element in the order of the structure's list, and are given only where an element's atoms differ by 0.05 e or more.", "A Bader charge is not an oxidation state: in a salt it's usually smaller, and in an alloy it also counts how the atoms share the space.", "Our own script averages the atoms' charges, and gives any maximum of the density on a bond between two like atoms of a non-metal or metalloid to those atoms.", "Electrons between the atoms, as in an electride, count as an atom's unless the density has a maximum there.", "The values leave out spin–orbit coupling."], "values": {"mean_charges_e": {"Hf": 1.71, "Pt": -1.55, "Si": 0.27}, "charges_of_unlike_sites_e": {"Hf1": 1.62, "Hf2": 1.75, "Si1": -0.19, "Si2": 0.73}, "mean_basin_volumes_Å3": {"Hf": 13.7, "Pt": 20.6, "Si": 13.1}}, "structure": {"cell": {"a": 4.002, "b": 6.771, "c": 12.988}, "sites": [["Hf", "2a", 0, 0, 0], ["Hf", "4j", 0.5, 0, 0.3804], ["Pt", "8l", 0, 0.2932, 0.3278], ["Si", "4h", 0, 0.1849, 0.5], ["Si", "4i", 0, 0, 0.2134]], "relaxed_in": "r²SCAN", "starting_structure": "a calculated one from the Alexandria database"}, "ground_state": {"method": "r²SCAN", "program": "our DFT code", "energy_above_hull_meV_per_atom": 71, "magnetic_order": "none"}, "run_times": {"this_property": ["Our DFT code, r²SCAN single point with Bader charges (11 atoms, 480 k-points): 43 s on 4 vCPUs (AMD EPYC)."]}}